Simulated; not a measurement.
{"material": "amorphous Ge₂₇Te₄₀Se₃₃", "family": "infrared chalcogenide glasses", "design": {"base": "Te", "second": "Ge", "second_percent": 27, "third": "Se", "third_percent": 33, "fourth": null, "fourth_percent": 0}, "nominal_atomic_percent": {"Ge": 27.0, "Se": 33.0, "Te": 40.0}, "method": "One cell of this glass, which learned potentials quenched from the melt and DFT then relaxed. One cell's values scatter about the glass's. The melts were cooled under a load, which was chosen to bring six trial glasses near their measured densities. So fast a quench leaves more disorder than a real glass has, and the composition may really crystallise or unmix. VASP then calculated the cells in r²SCAN+rVV10 at one k-point, without spin. A cell counts as relaxed if no force is over 0.15 eV/Å. A learned potential proposes how the ions follow a strain or a field, and directions in which it slides are pinned. That can leave one cell's modulus a fifth too high. The moduli are Voigt's averages, an upper bound. Neighbours are counted within 0.4 Å of the sum of their covalent radii but not across four-membered rings, and their means are over the atoms. The mean bond length averages each kind of bond's median. The formation energy is from the elements' crystals and molecules, whose runs had their own cutoff and k-meshes, with no correction. The electrons' responses are plain r²SCAN's. The spectrum is of independent electrons on a finer mesh, with the empty bands raised by HSE06's shift. Tauc's line is fitted where α is 100,000 to 400,000 per cm. The index is at 1550 nm, from that spectrum alone. The index leaves out the defects' absorption, below the Tauc gap or under 0.25 eV in r²SCAN. A nearly gapless cell's index can be a fifth from the others'.", "check_against_measurements": {"summary": "Against measurements on chalcogenide films and glasses, this method's mean error, and its root-mean-square error in a change, were: density 3% low and 4% (32 cases, and 1 with no value); Young's modulus 14% low and 20% (32 cases); index 7% high and 11% (18 cases); dielectric constant κ 4% high and 24% (8 cases, and 2 with no value); Tauc gap 22% low and 29% (27 cases). Over amorphous materials of all sorts, they were 1% high and 2% for 50 bond lengths, and 1% high and 13% for 53 coordination numbers. Between like materials the Tauc gap did no better than predicting no change. There were too few cases to judge dielectric constant κ. No formation energy or thermal conductivity was compared.", "properties": {"density": {"bar": "met", "least_change_taken_as_resolved": "10%"}, "Young's modulus": {"bar": "missed, with an error in a change of 20%, against a bar of 13% and 44% for predicting no change", "least_change_taken_as_resolved": "22%"}, "refractive index": {"bar": "missed, with an error in a change of 11%, against a bar of 3.5% and 22% for predicting no change", "least_change_taken_as_resolved": "13%"}, "mean bond length": {"bar": "missed, with an error in a change of 2.7% among films, against a bar of 2% and 22% for predicting no change", "least_change_taken_as_resolved": "4%"}, "mean coordination number": {"bar": "missed, with an error in a change of 13% (15% among films), against a bar of 10% and 69% for predicting no change", "least_change_taken_as_resolved": "17%"}}, "failed": {"Tauc gap, between like materials": "an error in a change of 29%, against a bar of 9% and 24% for predicting no change"}}, "atoms_in_the_cell": {"Ge": 27, "Se": 33, "Te": 40}, "density_g_per_cm3": 4.808, "youngs_modulus_gpa": 18.08, "mean_coordination": 2.54, "mean_bond_length_angstrom": 2.532, "formation_energy_ev_per_atom": -0.057, "refractive_index": 3.158, "tauc_gap_ev": 1.027, "bulk_modulus_gpa": 13.318, "shear_modulus_gpa": 7.097, "hse06_gap_between_levels_at_gamma_ev": 1.111, "failures": ["It gave no response to a field. Its Born charges missed their sum rule by over 0.1 e an atom, as a stalled run's can, and it is left out."], "structure_from_the_learned_potential": {"cubic_cell_side_angstrom": 14.901, "positions_angstrom": {"Ge": [[7.002, 12.523, 10.133], [13.103, 2.604, 10.617], [3.022, 4.731, 4.916], [8.153, 8.013, 13.164], [4.535, 10.351, 10.709], [9.778, 11.086, 12.041], [12.946, 12.253, 12.844], [0.523, 14.623, 11.686], [9.856, 12.252, 5.177], [8.486, 8.73, 3.889], [13.858, 11.535, 6.0], [14.27, 3.512, 14.134], [9.925, 8.201, 0.855], [0.655, 9.985, 14.549], [1.996, 10.764, 10.758], [5.375, 7.18, 4.715], [3.204, 11.53, 1.626], [0.224, 8.52, 7.811], [4.473, 6.675, 8.127], [9.382, 2.776, 10.297], [5.261, 7.961, 10.96], [4.056, 14.405, 2.581], [7.742, 14.86, 5.194], [4.482, 14.847, 11.015], [0.169, 6.89, 0.004], [5.061, 11.118, 4.421], [11.421, 5.493, 9.118]], "Se": [[2.381, 2.536, 4.349], [6.368, 14.734, 9.603], [11.584, 7.844, 8.659], [1.097, 6.122, 4.967], [13.531, 4.882, 10.05], [7.94, 9.424, 0.161], [6.091, 6.864, 12.946], [4.025, 8.255, 6.354], [13.825, 12.945, 10.769], [1.881, 10.205, 8.291], [13.243, 5.404, 0.333], [6.607, 7.097, 9.124], [12.546, 2.386, 12.926], [4.362, 5.656, 3.2], [13.595, 8.472, 9.67], [11.909, 10.157, 12.441], [10.676, 4.523, 7.06], [8.529, 9.239, 11.178], [11.291, 1.561, 9.491], [10.647, 10.411, 6.428], [2.757, 10.464, 3.65], [3.032, 10.181, 14.597], [14.591, 12.144, 14.59], [9.41, 0.977, 6.45], [0.15, 1.501, 9.902], [10.131, 6.833, 13.82], [2.111, 13.645, 1.45], [6.151, 8.852, 3.175], [9.347, 6.84, 2.723], [9.845, 5.059, 10.862], [7.605, 12.578, 5.86], [7.239, 6.086, 5.684], [14.824, 8.692, 1.573]], "Te": [[0.926, 12.937, 6.87], [3.657, 2.025, 14.333], [1.308, 4.408, 12.668], [5.802, 10.936, 8.494], [7.821, 3.538, 13.954], [14.823, 0.133, 5.278], [12.186, 11.722, 7.977], [10.104, 3.203, 0.634], [2.395, 5.54, 0.036], [2.465, 13.457, 10.057], [2.982, 6.844, 10.249], [8.385, 1.442, 12.335], [4.912, 14.433, 13.526], [13.18, 12.538, 3.718], [11.322, 14.123, 13.733], [7.577, 3.025, 8.388], [0.172, 8.281, 12.69], [6.004, 11.729, 12.444], [5.548, 1.234, 5.622], [11.361, 14.374, 5.162], [0.526, 5.929, 7.43], [4.885, 1.865, 1.861], [5.715, 12.374, 1.905], [13.297, 4.035, 3.942], [3.871, 14.018, 5.151], [4.244, 4.28, 7.16], [8.357, 8.274, 6.463], [9.23, 12.433, 14.248], [9.397, 11.079, 2.782], [8.344, 0.007, 2.631], [11.76, 9.86, 1.865], [5.832, 3.9, 10.355], [1.356, 2.07, 6.701], [0.276, 1.805, 0.98], [9.584, 12.745, 10.059], [3.603, 2.292, 10.391], [14.3, 9.087, 5.45], [12.769, 1.801, 2.355], [9.132, 2.635, 3.103], [12.768, 3.116, 6.443]]}}, "structure_relaxed_by_dft": {"cubic_cell_side_angstrom": 14.948, "positions_angstrom": {"Ge": [[7.052, 12.453, 10.232], [13.08, 2.542, 10.732], [3.025, 4.819, 4.841], [8.194, 8.021, 13.176], [4.466, 10.385, 10.802], [9.853, 11.06, 12.047], [13.014, 12.285, 12.901], [0.648, 14.666, 11.731], [9.933, 12.161, 5.291], [8.454, 8.735, 3.888], [13.998, 11.564, 5.98], [14.292, 3.556, 14.21], [9.95, 8.272, 0.852], [0.662, 10.097, 14.655], [1.911, 10.848, 10.856], [5.328, 7.289, 4.673], [3.268, 11.676, 1.651], [0.227, 8.542, 7.884], [4.451, 6.734, 8.055], [9.329, 2.773, 10.411], [5.294, 8.011, 10.962], [4.364, 14.607, 2.499], [7.744, 14.849, 5.597], [4.52, 14.899, 10.997], [0.177, 6.944, 0.035], [5.029, 11.367, 4.504], [11.437, 5.367, 9.102]], "Se": [[2.488, 2.616, 4.158], [6.62, 14.753, 9.893], [11.653, 7.687, 8.483], [1.037, 6.135, 5.026], [13.536, 4.789, 10.069], [7.956, 9.453, 0.112], [6.143, 6.851, 12.906], [3.946, 8.329, 6.32], [14.064, 12.872, 10.877], [1.828, 10.269, 8.41], [13.296, 5.459, 0.405], [6.585, 7.15, 9.095], [12.525, 2.442, 13.055], [4.314, 5.816, 3.108], [13.526, 8.455, 9.65], [12.008, 10.173, 12.48], [10.711, 4.266, 7.132], [8.61, 9.206, 11.175], [11.229, 1.454, 9.728], [10.829, 10.351, 6.546], [2.734, 10.65, 3.668], [3.046, 10.317, 14.674], [14.568, 12.221, 14.746], [9.571, 0.71, 6.776], [0.046, 1.426, 9.947], [10.18, 6.875, 13.881], [2.335, 13.858, 1.426], [6.141, 8.969, 3.183], [9.306, 6.878, 2.695], [9.865, 5.059, 10.889], [7.651, 12.462, 5.936], [7.199, 6.184, 5.664], [14.913, 8.757, 1.601]], "Te": [[1.019, 13.048, 6.74], [3.542, 2.01, 14.339], [1.211, 4.534, 12.668], [5.634, 11.074, 8.551], [7.977, 3.839, 14.125], [14.935, 14.944, 4.933], [12.343, 11.819, 7.977], [10.128, 3.033, 0.766], [2.4, 5.555, 14.923], [2.513, 13.507, 9.985], [3.009, 6.867, 10.214], [8.001, 1.701, 12.445], [4.611, 14.427, 13.529], [13.241, 12.492, 3.673], [11.259, 14.161, 13.467], [7.657, 3.096, 8.356], [0.259, 8.38, 12.77], [5.982, 11.735, 12.532], [5.538, 0.929, 6.421], [11.325, 14.347, 5.155], [0.686, 5.987, 7.529], [5.339, 1.853, 1.479], [5.813, 12.378, 1.937], [13.316, 4.011, 3.915], [3.902, 14.125, 5.056], [4.276, 4.333, 7.068], [8.349, 8.338, 6.455], [9.28, 12.425, 14.214], [9.403, 11.069, 2.86], [7.99, 0.205, 3.006], [11.783, 9.927, 1.922], [5.739, 3.981, 10.139], [1.344, 2.016, 6.392], [0.277, 1.806, 0.962], [9.645, 12.616, 9.991], [3.597, 2.222, 10.172], [14.414, 9.096, 5.482], [12.832, 1.718, 2.373], [9.028, 2.794, 3.24], [13.058, 3.201, 6.479]]}}, "run_times": ["melt and quench on a learned NEP in LAMMPS, and an anneal on PET-MAD-S 1.6, 6 runs (100 atoms): 973 to 1,367 s each on 4 vCPUs (AMD EPYC).", "r²SCAN+rVV10 relaxation in VASP, 6 runs (100 atoms): 712 to 3,127 s each on 16 vCPUs (AMD EPYC, Intel Xeon).", "r²SCAN response to a field in VASP, 3 runs (100 atoms): 3,538 to 6,524 s each on 16 vCPUs (AMD EPYC).", "r²SCAN+rVV10 force constants in VASP, 2 runs (100 atoms): 991 to 999 s each on 16 vCPUs (AMD EPYC).", "r²SCAN+rVV10 elastic constants in VASP, 6 runs (100 atoms): 867 to 2,982 s each on 16 vCPUs (AMD EPYC, Intel Xeon).", "HSE06 levels in VASP, 4 runs (100 atoms): 248 to 416 s each on 16 vCPUs (AMD EPYC).", "r²SCAN optical spectrum in VASP, 4 runs (100 atoms): 428 to 1,024 s each on 16 vCPUs (AMD EPYC, Intel Xeon).", "r²SCAN response to a field in VASP, with no result: 9,222 s on 16 vCPUs (AMD EPYC)."]}